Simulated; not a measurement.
{"formula": "C12H12Cl3NO2", "space_group": "P-1", "property": "relaxed structure and formation energy", "method": {"name": "r²SCAN+rVV10", "program": "dft", "known_error": "On molecular and organic crystals with hydrogen in our tests, none with a Hubbard U, it put 14 formation energies 0.1 eV per atom below their measured enthalpies, and made volumes 5% too small, on average. Its competing phases and elements may have used any of our builds. Put on one zero, their energies agreed within 0.13 meV per atom in nine of ten, but about one magnetic run in fifty ended in another state."}, "notes": ["The hull is built from a list of measured and predicted phases of these elements, in the same method. Most of those were relaxed by a learned potential and then loosely by DFT, which in a few left the potential's cell as it was.", "The formation energy leaves out zero-point energy, which matters with so much hydrogen.", "The cohesive energy is relative to free atoms, and not to free molecules.", "An organic compound can lie far above the hull and still keep, since its bonds change only over high barriers.", "The groups are judged by their atoms' distances, and leave out bonds to metals.", "A label such as C1 counts that element's sites, in the structure's order.", "The formation energy is relative to graphite, H₂ molecules, O₂ molecules, N₂ molecules and Cl₂ molecules.", "Our list of phases has no other structure of this formula, so none was compared."], "caution": "Some of these results are doubtful; see the notes after them.", "values": {"formation_energy_eV_per_atom": -0.183, "energy_above_hull_meV_per_atom": 303, "cohesive_energy_eV_per_atom": 4.68, "band_gap_eV": 1.05, "gap_is_direct": false, "least_direct_gap_eV": 1.09, "density_g_per_cm3": 1.66, "volume_Å3_per_atom": 10.29, "magnetic_order": "none", "covalent_groups_of_non_metals_per_formula_unit": {"C12H12Cl3NO2": 1}, "dimensions_of_bonding": 0, "is_polar": false, "nearest_neighbours_Å": {"C–H": 1.08, "C–O": 1.21, "C–C": 1.34, "C–N": 1.35, "C–Cl": 1.7}, "neighbours": {"C1 and C8": "2 H at 1.09 to 1.10 Å (107 to 108° apart) and 2 C at 1.52 to 1.53 Å (C–C–C 111 to 112°)", "C2": "3 H at 1.09 Å and 1 C at 1.52 Å", "C3 and C11": "2 H at 1.08 to 1.10 Å (107 to 109° apart), 1 N at 1.46 to 1.47 Å and 1 C at 1.52 to 1.53 Å (N–C–C 110 to 112°)", "C4": "1 H at 1.10 Å and 3 C (1 at 1.52 and 2 at 1.53 Å)", "C5, C9 and C12": "2 C at 1.34 to 1.49 Å (120 to 123° apart) and 1 Cl at 1.70 to 1.73 Å", "C6 and C10": "1 O at 1.21 to 1.23 Å and 2 C at 1.44 to 1.52 Å", "C7": "1 N at 1.35 Å and 2 C at 1.38 and 1.52 Å", "H1, H2, H3, H4, H5, H6, H7, H8, H9, H10, H11 and H12": "1 C at 1.08 to 1.10 Å", "O1 and O2": "1 C at 1.21 to 1.23 Å", "N": "3 C (1 at 1.35, 1 at 1.46 and 1 at 1.47 Å)", "Cl1, Cl2 and Cl3": "1 C at 1.70 to 1.73 Å"}, "lowest_mixture_of_other_formulas": [{"formula": "C", "share_of_atoms": 0.383}, {"formula": "(H3O)Cl", "space_group": "R3m", "share_of_atoms": 0.333, "formation_energy_eV_per_atom": -0.969, "structure_is_from": "the Materials Project"}, {"formula": "NH4Cl", "space_group": "P-43m", "share_of_atoms": 0.2, "formation_energy_eV_per_atom": -0.706, "structure_is_from": "the Materials Project"}, {"formula": "CH4", "space_group": "I-43m", "share_of_atoms": 0.083, "formation_energy_eV_per_atom": -0.258, "structure_is_from": "the Materials Project"}], "energy_above_that_mixture_meV_per_atom": 303}, "structure": {"cell": {"a": 6.79, "b": 9.192, "c": 10.514, "alpha": 71.54, "beta": 84.14, "gamma": 83.84}, "sites": [["C", "2i", 0.0279, 0.4507, 0.2861], ["C", "2i", 0.0371, 0.7744, 0.5038], ["C", "2i", 0.0607, 0.4349, 0.8386], ["C", "2i", 0.1224, 0.659, 0.6281], ["C", "2i", 0.2196, 0.101, 0.9716], ["C", "2i", 0.2711, 0.937, 0.0153], ["C", "2i", 0.2739, 0.1963, 0.8449], ["C", "2i", 0.3041, 0.5641, 0.5903], ["C", "2i", 0.371, 0.8682, 0.9121], ["C", "2i", 0.3683, 0.1213, 0.7416], ["C", "2i", 0.3888, 0.4496, 0.7144], ["C", "2i", 0.4195, 0.9536, 0.7851], ["H", "2i", -0.0165, 0.7155, 0.4401], ["H", "2i", 0.0469, 0.6464, 0.1079], ["H", "2i", 0.0812, 0.5149, 0.3459], ["H", "2i", 0.0875, 0.1525, 0.4698], ["H", "2i", 0.0994, 0.4969, 0.9051], ["H", "2i", 0.1504, 0.8486, 0.4436], ["H", "2i", 0.1579, 0.3876, 0.2521], ["H", "2i", 0.1704, 0.7227, 0.6907], ["H", "2i", 0.2629, 0.5021, 0.5247], ["H", "2i", 0.4188, 0.6394, 0.5351], ["H", "2i", 0.4364, 0.5133, 0.7768], ["H", "2i", 0.5172, 0.3786, 0.6916], ["O", "2i", 0.2443, 0.8552, 0.1323], ["O", "2i", 0.3857, 0.1953, 0.6234], ["N", "2i", 0.2387, 0.3505, 0.7988], ["Cl", "2i", 0.1141, 0.1708, 0.0996], ["Cl", "2i", 0.4162, 0.6734, 0.9659], ["Cl", "2i", 0.474, 0.1212, 0.3367]], "relaxed_in": "r²SCAN+rVV10", "before_relaxation": {"source": "a measured one from the Crystallography Open Database", "space_group": "P-1", "cell": {"a": 6.958, "b": 9.361, "c": 10.724, "alpha": 70.64, "beta": 83.96, "gamma": 82.27}, "sites": [["C", "2i", 0.0247, 0.4465, 0.2892], ["C", "2i", 0.0382, 0.7776, 0.5053], ["C", "2i", 0.06, 0.4352, 0.8342], ["C", "2i", 0.1219, 0.6606, 0.629], ["C", "2i", 0.2223, 0.1033, 0.9673], ["C", "2i", 0.2679, 0.9385, 0.0107], ["C", "2i", 0.2729, 0.1971, 0.8427], ["C", "2i", 0.3023, 0.5665, 0.593], ["C", "2i", 0.3649, 0.8698, 0.9093], ["C", "2i", 0.366, 0.1231, 0.7414], ["C", "2i", 0.3842, 0.4479, 0.7161], ["C", "2i", 0.4144, 0.9544, 0.7856], ["H", "2i", 0.0029, 0.7251, 0.447], ["H", "2i", 0.0372, 0.6358, 0.1189], ["H", "2i", 0.0696, 0.4997, 0.3449], ["H", "2i", 0.0777, 0.1638, 0.4691], ["H", "2i", 0.0924, 0.4867, 0.8952], ["H", "2i", 0.1356, 0.8466, 0.4585], ["H", "2i", 0.139, 0.386, 0.2618], ["H", "2i", 0.1611, 0.7167, 0.6854], ["H", "2i", 0.2685, 0.5149, 0.5325], ["H", "2i", 0.4024, 0.6347, 0.5461], ["H", "2i", 0.4335, 0.4999, 0.7711], ["H", "2i", 0.4948, 0.3836, 0.6894], ["O", "2i", 0.2384, 0.8573, 0.1253], ["O", "2i", 0.3885, 0.1961, 0.625], ["N", "2i", 0.2355, 0.3505, 0.7952], ["Cl", "2i", 0.1222, 0.1719, 0.0939], ["Cl", "2i", 0.4084, 0.6759, 0.9631], ["Cl", "2i", 0.4776, 0.1191, 0.3337]]}}, "measured": ["Measured at 150 K: a = 6.958 Å, b = 9.361 Å, c = 10.724 Å, α = 70.64°, β = 83.96° and γ = 82.27° (Bowes et al., Acta Crystallographica E, 2005; COD 2205364). The relaxed volume is 5.3% smaller. In the measured cell, the relaxed fractional coordinates put every atom but H within 0.09 Å of its measured place, and every H within 0.21 Å. A measured place of H is often rough, above all where it was found with X-rays, which hardly see H and put it too near the atom that it is bonded to."], "notes_on_the_results": {"notes": ["DFT reaches this structure both by itself and after a learned potential has taken the relaxation's first steps. No distortion of lower symmetry was looked for, except any that an order of spins or orbitals brings, so the crystal may be unstable against one.", "Its volume ends 5% smaller than in the measured structure from which it began. The calculation leaves out thermal and zero-point expansion.", "The strongest bonds, judged by their lengths, form separate C₁₂H₁₂O₂NCl₃ groups, and the shortest contact between those is H–O at 2.29 Å. Between atoms other than H it is C–O at 3.12 Å.", "No moments survive from a start with parallel spins.", "The band gap is indirect, from the zone-boundary point k = (0.5, 0, 0.5) to the zone-boundary point k = (0, 0.5, 0). The least direct gap lies at a point near k = (0.15, −0.22, 0.4). Here k is in the reciprocal axes of the conventional cell.", "In our tests on crystals of molecules, so narrow a gap in r²SCAN+rVV10 was typically 25 to 40% narrower than HSE06's, which may itself be too narrow."]}, "run_times": {"relaxation_and_ground_state": ["The learned potential PET-MAD, first guess at the structure, which DFT may not use (60 atoms): 45 s on 4 vCPUs (AMD EPYC).", "r²SCAN+rVV10 single point, 2 runs (60 atoms, 18 k-points, spin-polarised): 12 to 15 s each on 16 vCPUs (AMD EPYC).", "r²SCAN+rVV10 relaxation, 5 runs (60 atoms): from 9 s (18 k-points, 2 steps) to 35 s (18 k-points, 15 steps) on 16 vCPUs (AMD EPYC), summing to 1.8 min.", "r²SCAN+rVV10 single point with band energies, 3 runs (60 atoms, 18 k-points): from 17 s (bands at 45 k-points) to 27 s (bands at 96 k-points) on 16 vCPUs, summing to 63 s.", "Together these used 56 vCPU-minutes."]}}